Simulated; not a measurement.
{"series": "Cu in place of Fe at the dislocations of Fe", "what_changes": "the dislocation", "about": "These values are gathered from the members' own records, and the series may have further members that aren't given here. A pair of members is compared in the methods that have both. The methods disagree on it if two put it in opposite orders, each by more than any stated margin, and it's otherwise too close to tell if one is within that margin. Signs are counted likewise. A percentage is null where the mean size is within the margin. Agreement between methods doesn't show that they're right.", "quantities": [{"quantity": "the binding energy at the best place found, in eV (positive for attraction)", "methods_and_checks": ["Plane-wave PAW DFT, on periodic arrays of dislocations 1 to 4 nm apart. PBEsol relaxed the structures, or RPBE those of Fe, Co and Ni, and the other methods are single points. This kind of calculation narrowly missed its check against measurements. r²SCAN gave 9 of 13 bindings within a factor of 1.5 (median error 18%), while H in Al, N in Fe, O in Ta and Ag in Al were 36 to 70% too weak. Differences between like cases had 13 of 16 signs right, but a median error of 53%, where 50% was allowed. That covers only the hosts Al, Fe, Ni, Cu, Ag, Ta and W."], "members": [{"member": "1/2⟨111⟩ edge dislocation", "note": "Its record lists doubts.", "RPBE": 0.34, "r²SCAN": 0.1}, {"member": "1/2⟨111⟩ screw dislocation", "note": "Its record lists doubts.", "RPBE": 0.3, "r²SCAN": 0.07}], "agreement": {"margin": 0.03, "r²SCAN against RPBE": {"on_each_member's_sign": {"agree": 2, "disagree": 0}, "on_each_pair's_order": {"agree": 0, "disagree": 0, "too_close_to_tell": 1}, "mean_difference": -0.235, "mean_absolute_difference_as_percent_of_the_mean_size": 73.4, "mean_absolute_difference_in_changes_between_members_as_percent_of_their_mean_size": 25.0}}}]}